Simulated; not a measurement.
{"formula": "Cs3Cd2GeCl9", "space_group": "P-3m1", "property": "orbital make-up of the electronic states", "method": {"name": "r²SCAN+rVV10, with Löwdin's projections of the states", "program": "our DFT code", "known_error": "In our tests on 61 crystals, our DFT code and VASP agreed within 0.05 eV on a centre and 1 point on a share nine times in ten, but another choice of orbitals often changes a share by 10 to 60% of itself, and typically moves a centre by 0.1 eV, or by 0.3 for an early metal's d and 0.7 for a metal's p."}, "notes": ["Our DFT code projects the states on free atoms' orbitals, made orthogonal by Löwdin's method, and our own script averages over energy, so counts and shares are approximate.", "A shell's centre is the mean energy of the middle 80% of its filled states, over all its element's atoms, and its marks are the means around their 10% and 90% points. Its count includes its share of the bonds, so a formally empty shell has one too.", "In our tests against measurement (in arXiv:1505.05245 and arXiv:2007.11150), r²SCAN put the d states of Zn and Cd 1.6 to 3.2 eV too high.", "Energies are from the valence-band top, and states are counted down to −17 eV. A shell may have gaps between its marks, so its centre is a mean and needn't be a level. Weight in a distant band can pull a mark far out, and the centre too.", "The shares of the highest filled and the lowest empty state are means over any states that are degenerate with them. Those within 0.3 eV can differ, since a flatter band nearby can outweigh that state.", "The empty d shell of Cs isn't projected on, so the other atoms' shares take in part of that weight.", "These states are calculated without spin–orbit coupling, which would split Cs 5p.", "The remaining notes are on the crystal's structure and ground state.", "The gap of a halide in r²SCAN+rVV10 is typically 25 to 35% too narrow, by our tests."], "caution": "Some of these results are doubtful; see the notes after them.", "structure": {"cell": {"a": 7.394, "c": 9.053}, "sites": [["Cs", "1a", 0, 0, 0], ["Cs", "2d", "1/3", "2/3", 0.333], ["Cd", "2d", "1/3", "2/3", 0.8339], ["Ge", "1b", 0, 0, 0.5], ["Cl", "3e", 0.5, 0, 0], ["Cl", "6i", 0.167, 0.833, 0.667]], "relaxed_in": "r²SCAN+rVV10", "starting_structure": "a calculated one from the Alexandria database"}, "values": {"filled_shells": {"Cs 5p": {"electrons_per_atom": 6.0, "centre_eV": -7.14, "lower_mark_eV": -7.2, "upper_mark_eV": -7.0}, "Cd 4d": {"electrons_per_atom": 10.0, "centre_eV": -7.89, "lower_mark_eV": -8.2, "upper_mark_eV": -7.2}, "Ge 4s": {"electrons_per_atom": 1.9, "centre_eV": -5.86, "lower_mark_eV": -10.2, "upper_mark_eV": -0.4}, "Ge 4p": {"electrons_per_atom": 1.5, "centre_eV": null, "lower_mark_eV": null, "upper_mark_eV": -2.7}, "Cl 3p": {"electrons_per_atom": 5.7, "centre_eV": -2.48, "lower_mark_eV": -4.6, "upper_mark_eV": -1.7}}, "shares_within_0.3_eV_of_the_valence_band_top_percent": {"Cl 3p": 67, "Ge 4s": 27, "Cd 4d": 3, "the rest": 4}, "shares_within_0.3_eV_of_the_conduction_band_bottom_percent": {"Ge 4p": 26, "Cl 3p": 7, "the rest": 67}, "shares_of_the_highest_filled_state_percent": {"Cl 3p": 68, "Ge 4s": 26, "Cd 4d": 3, "the rest": 2}, "shares_of_the_lowest_empty_state_percent": {"Ge 4p": 26, "Cl 3p": 4, "the rest": 69}}, "ground_state": {"method": "r²SCAN+rVV10", "program": "our DFT code", "energy_above_hull_meV_per_atom": 8, "magnetic_order": "none"}, "notes_on_the_results": {"notes": ["Part of Ge 4p lies far down, among the s bands, which pull its lower mark down to −14.9 eV, and can pull its centre too, which comes out at −5.90 eV, so neither is given as a value.", "The highest energy at which Cs 5p holds most of the states is −7.06 eV, with no empty range between that and the next filled states.", "The rest of the states lies in shells that aren't named, such as most elements' outer s, or in no orbital, as between the atoms. At the conduction-band bottom it is so large that the named shells are a poor description. Most metals' empty p shells aren't projected on, so their neighbours' counts and shares take in part of that weight."]}, "run_times": {"this_property": ["Our DFT code, r²SCAN+rVV10 single point with density of states (15 atoms, 48 k-points, 486-point k-mesh for the density of states): 25 s on 16 vCPUs (Intel Xeon)."]}}